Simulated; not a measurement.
{"formula": "Ti5NbBi2", "space_group": "I4/mmm", "property": "orbital make-up of the electronic states", "method": {"name": "r²SCAN, with Löwdin's projections of the states", "program": "our DFT code", "known_error": "In our tests on 61 crystals, our DFT code and VASP agreed within 0.05 eV on a centre and 1 point on a share nine times in ten, but another choice of orbitals often changes a share by 10 to 60% of itself, and typically moves a centre by 0.1 eV, or by 0.3 for an early metal's d and 0.7 for a metal's p."}, "notes": ["Our DFT code projects the states on free atoms' orbitals, made orthogonal by Löwdin's method, and our own script averages over energy, so counts and shares are approximate.", "A shell's centre is the mean energy of the middle 80% of its filled states, over all its element's atoms, and its marks are the means around their 10% and 90% points. Its count includes its share of the bonds, so a formally empty shell has one too.", "Energies are from the Fermi level, and states are counted down to −17 eV. A shell may have gaps between its marks, so its centre is a mean and needn't be a level. Weight in a distant band can pull a mark far out, and the centre too.", "Densities of states are of both spins, and are converged to about 5%, except beside narrow peaks and in dips. Those at the Fermi level are averaged over about 0.1 eV, so beside a steep edge they take in its tail.", "The rest of the states lies in shells that aren't named, such as most elements' outer s, or in no orbital, as between the atoms. Most metals' empty p shells aren't projected on, so their neighbours' counts and shares take in part of that weight.", "These states are calculated without spin–orbit coupling, which would split Bi 6p.", "The remaining notes are on the crystal's structure and ground state.", "r²SCAN can give a metal moments that are too large, or that the real one lacks, and can choose the wrong order."], "caution": "The crystal's structure or ground state is in some doubt; see the notes after the results.", "structure": {"cell": {"a": 4.993, "c": 12.135}, "sites": [["Ti", "2a", 0, 0, 0], ["Ti", "8g", 0, 0.5, 0.1186], ["Nb", "2b", 0, 0, 0.5], ["Bi", "4e", 0, 0, 0.2491]], "relaxed_in": "r²SCAN", "starting_structure": "a calculated one from the Alexandria database"}, "values": {"filled_shells": {"Ti 3d": {"electrons_per_atom": 2.9, "centre_eV": -1.28, "lower_mark_eV": -3.5, "upper_mark_eV": -0.3}, "Nb 4d": {"electrons_per_atom": 4.5, "centre_eV": -1.46, "lower_mark_eV": -3.2, "upper_mark_eV": -0.5}, "Bi 6s": {"electrons_per_atom": 1.6, "centre_eV": -11.92, "lower_mark_eV": -12.9, "upper_mark_eV": -8.3}, "Bi 6p": {"electrons_per_atom": 3.7, "centre_eV": -3.73, "lower_mark_eV": -5.7, "upper_mark_eV": -1.2}}, "states_at_the_fermi_level_per_eV_per_atom": 0.88, "mean_states_per_eV_per_atom_in_ranges_from_the_fermi_level": {"−1.5 to 0 eV": 1.18, "−0.3 to 0 eV": 0.85, "0 to 0.3 eV": 0.91, "0 to 1.5 eV": 1.02}, "shares_at_the_fermi_level_percent": {"Ti 3d": 81, "Nb 4d": 8, "Bi 6p": 3, "the rest": 8}, "states_at_the_fermi_level_per_eV_per_atom_of_its_element": {"Ti 3d": 1.14, "Nb 4d": 0.54, "Bi 6s": 0.018, "Bi 6p": 0.11}}, "ground_state": {"method": "r²SCAN", "program": "our DFT code", "energy_above_hull_meV_per_atom": 39, "magnetic_order": "antiferromagnetic"}, "notes_on_the_results": {"notes": ["Within 1.5 eV of the Fermi level the density of states, per eV and atom and averaged over about 0.1 eV, is highest (1.94) at −0.95 eV. It stays above half of that from −1.33 to −0.53 eV. Within 1.5 eV of the Fermi level it is lowest (0.62) at +0.50 eV.", "The remaining notes are on the crystal's structure and ground state.", "Another structure of this formula, one built by analogy with a form of Ti₅NbSb₂, in space group P-4m2, lies 13 meV per atom below the crystal.", "In its magnetic order, a distortion strains the crystal by up to 0.2% and shifts atoms by up to 0.02 Å, which is averaged out in the structure that is given."]}, "run_times": {"this_property": ["Our DFT code, r²SCAN single point with density of states (16 atoms, 8×8×8 k-mesh, 14×14×14 k-mesh for the density of states, spin-polarised): 6.1 min on 16 vCPUs (AMD EPYC)."]}}